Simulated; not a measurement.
{"material": "amorphous Tm₀.₉Y₀.₁O₁.₅ on GaN", "family": "amorphous insulators on GaN and silicon carbide", "design": {"channel": "GaN", "host": "Tm", "guest": "Y", "share": 0.1, "nitrogen": 0}, "what": "one cell of amorphous Tm₀.₉Y₀.₁O₁.₅", "formula": "Tm36Y4O60", "method": "Quenched from the melt with the learned potential PET-MAD, which also gave the vibrations, and relaxed with its cell in r²SCAN (our DFT code). The gap with vibrations is from one snapshot, so its difference from the gap at rest is noisy. A gap is at Γ. It passes over one filled level for every 20 anions, and up to as many empty ones that are spread over fewer than ten atoms. The optical permittivity is from r²SCAN in VASP.", "check_against_measurements": {"summary": "Barriers for holes were compared with 18 photoemission values from three groups, mostly of simple oxides on GaN. A change of insulator within one group's values was 0.63 eV off, against 1.03 eV for predicting no change, but among the metal oxides alone it was hardly better than predicting no change. Barriers for electrons failed the same check (1.6 eV off, no better than no change), and oxynitrides, the interface's own dipole and the other properties are unchecked.", "properties": {"barrier for holes": {"bar": "missed, with an error in a change of 0.63 eV, where 0.5 was allowed and predicting no change gives 1.03", "least_change_taken_as_resolved": "0.65 eV"}}, "failed": {"barrier for electrons": "an error in a change of 1.63 eV, against a bar of 0.50 and 1.60 for predicting no change"}}, "known_limit": "Against 12 measured cases on GaN and SiC, ten of this method's conduction edges were within about 0.8 eV, as often high as low. MgO's was about 3 eV too low, and that of an oxide of Al and Ti 1.5 eV too high. So a change in the barrier for electrons between insulators was no better than predicting none. Where our DFT code holds a lanthanide's 4f shell in the core, it uses pslibrary's PAW files with an added f projector. That projector was set by agreement with VASP, so a repeat in VASP isn't wholly independent.", "caveats": ["The learned potential treated Tm as Lu. DFT has Tm with its 4f shell in the core, so the edges leave out any 4f levels.", "By our own rule, a cell is partly crystallised if its cations' strongest Bragg peak is over half a perfect crystal's. Glassy ones have 0.15 to 0.4 of it, and some lie between.", "The hybrid's gaps of these glasses can miss those of real films by about 2 eV either way. Silica's is 9.9 eV against a measured 8.9 (Afanas'ev and Stesmans, 2000), and MgO's barriers on GaN are 2.3 eV for holes and 0.1 for electrons, against a measured 1.2 and 2.8 (Supardan and colleagues, 2019)."], "quench_ps": 14.4, "partly_crystallised": false, "density_g_cm3": 8.747, "optical_permittivity_zz": 3.847, "gap_ev": {"r2scan": 3.856, "hse06": 4.844, "dielectric_dependent_pbe0": 5.667, "dielectric_dependent_pbe0_with_vibrations": 5.513}, "cations": {"Tm": {"anions_around": 6.306, "median_bond_angstrom": 2.237}, "Y": {"anions_around": 6.5, "median_bond_angstrom": 2.308}}, "largest_force_left_ev_angstrom": 0.023, "structure_from_learned_potential": {"lattice_angstrom": [[11.264, 0.0, 0.0], [0.0, 11.264, 0.0], [0.0, 0.0, 11.264]], "sites_fractional": [["O", 0.6462, 0.8019, 0.9026], ["Tm", 0.7916, 0.8278, 0.297], ["Tm", 0.5799, 0.7847, 0.0916], ["Tm", 0.9946, 0.7734, 0.0964], ["O", 0.704, 0.9667, 0.7159], ["O", 0.0391, 0.6927, 0.377], ["O", 0.3834, 0.5225, 0.3892], ["Tm", 0.0606, 0.3114, 0.3042], ["Tm", 0.2234, 0.3735, 0.7615], ["Tm", 0.5189, 0.3848, 0.7281], ["O", 0.5937, 0.4637, 0.478], ["O", 0.1391, 0.258, 0.6157], ["Tm", 0.2748, 0.6843, 0.8713], ["Tm", 0.2698, 0.8718, 0.6262], ["O", 0.3579, 0.1626, 0.0449], ["O", 0.9917, 0.4618, 0.2058], ["O", 0.6095, 0.8746, 0.2962], ["O", 0.8888, 0.2749, 0.6889], ["Tm", 0.4857, 0.8735, 0.8165], ["O", 0.7484, 0.6667, 0.3906], ["Tm", 0.0718, 0.6709, 0.5712], ["Tm", 0.6096, 0.0382, 0.192], ["O", 0.2512, 0.6976, 0.5084], ["O", 0.1262, 0.7377, 0.7548], ["O", 0.8268, 0.941, 0.4462], ["Tm", 0.8075, 0.3106, 0.8524], ["O", 0.4443, 0.6988, 0.9629], ["Tm", 0.2226, 0.1202, 0.5034], ["O", 0.8675, 0.7037, 0.6511], ["Tm", 0.3224, 0.2817, 0.1817], ["O", 0.9362, 0.1899, 0.2007], ["O", 0.3811, 0.2603, 0.7952], ["Tm", 0.8263, 0.5307, 0.0741], ["O", 0.7432, 0.4368, 0.2717], ["O", 0.7931, 0.5265, 0.8667], ["O", 0.6414, 0.5962, 0.0763], ["O", 0.5162, 0.4463, 0.9111], ["Tm", 0.436, 0.5335, 0.0748], ["O", 0.2925, 0.9468, 0.45], ["O", 0.3076, 0.8986, 0.886], ["O", 0.5585, 0.25, 0.5681], ["Y", 0.0275, 0.1694, 0.0318], ["Tm", 0.4292, 0.8264, 0.3383], ["O", 0.7099, 0.1618, 0.3175], ["Y", 0.7255, 0.3195, 0.4558], ["O", 0.0918, 0.4671, 0.4252], ["Tm", 0.9, 0.0853, 0.352], ["O", 0.131, 0.238, 0.8694], ["O", 0.6373, 0.2564, 0.8071], ["Tm", 0.9499, 0.6321, 0.8186], ["O", 0.8861, 0.1397, 0.902], ["O", 0.9171, 0.2671, 0.4279], ["Tm", 0.5716, 0.1009, 0.6961], ["O", 0.245, 0.4997, 0.9085], ["O", 0.4296, 0.979, 0.6632], ["O", 0.7294, 0.9224, 0.105], ["O", 0.1839, 0.0297, 0.7127], ["O", 0.6562, 0.1747, 0.0669], ["O", 0.0569, 0.5099, 0.7036], ["Tm", 0.2747, 0.8987, 0.0831], ["O", 0.9488, 0.9754, 0.7566], ["O", 0.5788, 0.5696, 0.6966], ["O", 0.467, 0.6767, 0.2141], ["O", 0.3584, 0.4376, 0.6311], ["O", 0.0626, 0.8599, 0.5562], ["Tm", 0.0926, 0.897, 0.8527], ["Tm", 0.587, 0.5751, 0.3229], ["Tm", 0.1188, 0.4649, 0.054], ["Tm", 0.9054, 0.5576, 0.3437], ["O", 0.2415, 0.797, 0.2533], ["Tm", 0.1104, 0.8803, 0.3721], ["Tm", 0.714, 0.6122, 0.567], ["O", 0.4513, 0.928, 0.1458], ["Tm", 0.0215, 0.1484, 0.739], ["O", 0.1374, 0.0128, 0.0047], ["Tm", 0.302, 0.0989, 0.8668], ["O", 0.5286, 0.7101, 0.4624], ["O", 0.9916, 0.5936, 0.9987], ["Tm", 0.7709, 0.2763, 0.1709], ["Y", 0.4183, 0.3557, 0.4661], ["O", 0.838, 0.4797, 0.5185], ["Tm", 0.9941, 0.3822, 0.574], ["O", 0.1657, 0.7617, 0.0101], ["O", 0.8701, 0.3509, 0.0258], ["O", 0.8598, 0.6801, 0.1878], ["O", 0.2638, 0.4979, 0.1673], ["O", 0.2873, 0.2445, 0.3683], ["O", 0.4848, 0.3631, 0.1461], ["Tm", 0.5159, 0.2456, 0.9681], ["O", 0.1443, 0.2906, 0.1307], ["O", 0.5058, 0.0582, 0.875], ["O", 0.9683, 0.9095, 0.239], ["Tm", 0.6196, 0.6092, 0.8789], ["Tm", 0.4151, 0.6172, 0.5729], ["Tm", 0.2198, 0.601, 0.3292], ["O", 0.3815, 0.7372, 0.7173], ["Y", 0.784, 0.9576, 0.9018], ["O", 0.0836, 0.0816, 0.3961], ["O", 0.9271, 0.8183, 0.9271], ["Tm", 0.8624, 0.8909, 0.6184]]}, "structure_after_r2scan": {"lattice_angstrom": [[10.943, 0.403, 0.531], [0.403, 11.17, -0.239], [0.531, -0.239, 11.536]], "sites_fractional": [["O", 0.6476, 0.8093, 0.9191], ["Tm", 0.6996, 0.851, 0.3831], ["Tm", 0.5412, 0.7912, 0.0873], ["Tm", 0.8513, 0.798, 0.1244], ["O", 0.6741, 0.9359, 0.7006], ["O", 0.0961, 0.6537, 0.4041], ["O", 0.4189, 0.4921, 0.3926], ["Tm", 0.9942, 0.3471, 0.2668], ["Tm", 0.2311, 0.3664, 0.7512], ["Tm", 0.538, 0.3849, 0.7187], ["O", 0.6366, 0.4884, 0.5031], ["O", 0.2138, 0.2512, 0.5636], ["Tm", 0.287, 0.6963, 0.8746], ["Tm", 0.265, 0.8902, 0.6281], ["O", 0.338, 0.1855, 0.0281], ["O", 0.9815, 0.53, 0.2099], ["O", 0.5373, 0.9707, 0.3911], ["O", 0.9252, 0.2778, 0.6725], ["Tm", 0.5095, 0.8653, 0.7974], ["O", 0.7903, 0.7288, 0.5], ["Tm", 0.1098, 0.6716, 0.5898], ["Tm", 0.545, 0.0639, 0.2367], ["O", 0.2961, 0.7165, 0.4987], ["O", 0.1247, 0.7328, 0.7759], ["O", 0.8168, 0.9791, 0.4656], ["Tm", 0.8027, 0.321, 0.834], ["O", 0.4536, 0.6548, 0.9555], ["Tm", 0.2133, 0.1346, 0.3974], ["O", 0.9171, 0.6879, 0.6764], ["Tm", 0.3032, 0.3055, 0.1753], ["O", 0.9171, 0.1974, 0.1758], ["O", 0.4042, 0.2662, 0.789], ["Tm", 0.8177, 0.5238, 0.1151], ["O", 0.743, 0.4127, 0.2664], ["O", 0.8162, 0.5088, 0.7889], ["O", 0.652, 0.6048, 0.0681], ["O", 0.5796, 0.4252, 0.9015], ["Tm", 0.479, 0.5161, 0.075], ["O", 0.263, 0.9617, 0.4547], ["O", 0.3486, 0.8837, 0.9338], ["O", 0.5612, 0.2574, 0.5548], ["Y", 0.0337, 0.203, 0.0098], ["Tm", 0.4065, 0.8432, 0.3583], ["O", 0.6991, 0.165, 0.3041], ["Y", 0.7303, 0.3111, 0.4382], ["O", 0.16, 0.3274, 0.3474], ["Tm", 0.8959, 0.0703, 0.3171], ["O", 0.14, 0.2242, 0.8342], ["O", 0.6592, 0.2254, 0.7739], ["Tm", 0.9923, 0.5897, 0.8158], ["O", 0.8963, 0.1584, 0.8866], ["O", 0.9279, 0.2317, 0.4166], ["Tm", 0.5617, 0.0977, 0.6729], ["O", 0.1801, 0.5154, 0.8854], ["O", 0.4029, 0.9972, 0.6887], ["O", 0.6733, 0.8849, 0.188], ["O", 0.163, 0.9894, 0.7673], ["O", 0.648, 0.1206, 0.0494], ["O", 0.0947, 0.487, 0.6599], ["Tm", 0.2387, 0.9059, 0.1056], ["O", 0.9158, 0.9583, 0.768], ["O", 0.5923, 0.5996, 0.7087], ["O", 0.4653, 0.6627, 0.2259], ["O", 0.3769, 0.4564, 0.6407], ["O", 0.0621, 0.8607, 0.5637], ["Tm", 0.0502, 0.8914, 0.8905], ["Tm", 0.6023, 0.5698, 0.3313], ["Tm", 0.1214, 0.5495, 0.0677], ["Tm", 0.9153, 0.6376, 0.3619], ["O", 0.2431, 0.789, 0.2602], ["Tm", 0.0993, 0.8625, 0.379], ["Tm", 0.776, 0.5785, 0.6081], ["O", 0.4184, 0.9306, 0.1813], ["Tm", 0.0164, 0.1189, 0.7341], ["O", 0.1337, 0.0257, 0.0022], ["Tm", 0.3002, 0.079, 0.8671], ["O", 0.5483, 0.7293, 0.4389], ["O", 0.9309, 0.6323, 0.003], ["Tm", 0.7289, 0.2573, 0.1427], ["Y", 0.3932, 0.3279, 0.4786], ["O", 0.8989, 0.4767, 0.4662], ["Tm", 0.0334, 0.354, 0.539], ["O", 0.1553, 0.7525, 0.0244], ["O", 0.8358, 0.3614, 0.0158], ["O", 0.7588, 0.6689, 0.2616], ["O", 0.2881, 0.5057, 0.1517], ["O", 0.3809, 0.1916, 0.3165], ["O", 0.5074, 0.3339, 0.1259], ["Tm", 0.5158, 0.2271, 0.9509], ["O", 0.1179, 0.3449, 0.1069], ["O", 0.5197, 0.0516, 0.8632], ["O", 0.931, 0.8378, 0.2819], ["Tm", 0.6519, 0.6088, 0.8785], ["Tm", 0.4563, 0.6223, 0.574], ["Tm", 0.2818, 0.6088, 0.3178], ["O", 0.3813, 0.7529, 0.7124], ["Y", 0.7458, 0.0006, 0.8942], ["O", 0.0986, 0.034, 0.2939], ["O", 0.8831, 0.9202, 0.0014], ["Tm", 0.8574, 0.8722, 0.6155]]}, "run_times": ["r²SCAN and HSE06 on the channel's crystal in our DFT code (4 atoms): 11 s on 16 vCPUs (Intel Xeon).", "melt, quench and vibrations of the glass with PET-MAD, 6 runs (100 atoms): 1,523 to 2,449 s each on 4 vCPUs (AMD EPYC).", "r²SCAN relaxation of the glass in our DFT code, 6 runs (100 atoms): 182 to 982 s each on 16 vCPUs (AMD EPYC, Intel Xeon).", "levels of the glass in our DFT code, once with HSE06 and twice with dielectric-dependent PBE0, 6 runs (100 atoms): 306 to 554 s each on 16 vCPUs (AMD EPYC, Intel Xeon).", "melt and quench of the insulator on the channel with PET-MAD, 10 runs (277 atoms): 786 to 2,407 s each on 16 vCPUs (AMD EPYC, Intel Xeon).", "r²SCAN relaxation of the stack in our DFT code, 10 runs (367 atoms): 420 to 1,184 s each on 16 vCPUs (AMD EPYC, Intel Xeon)."]}